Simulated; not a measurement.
{"formula": "Ra2UPuO6", "space_group": "Fm-3m", "property": "band gap", "method": {"name": "HSE06, without phonons or spin–orbit coupling", "program": "dft", "known_error": "We have no test on such magnets, and in our tests on four magnetic dioxides of actinides HSE06 missed the measured gap by 0.3 eV on average."}, "notes": ["The least direct gap is taken within one spin.", "HSE06's band edges were sought on its k-mesh, at points where the ground state's bands lie at or near their edges, and where its own levels pointed to a narrower gap. So a place that symmetry doesn't fix is usually taken from those bands, and is only rough.", "HSE06 with spin–orbit coupling isn't set up here for magnets.", "Spin–orbit coupling, which is left out, splits a partly filled f shell, and may change this gap markedly.", "Coordinates of k are in the reciprocal axes of the conventional cell.", "The remaining notes are on the crystal's structure and ground state.", "Nearly all the compounds of Ra from which the hull is built are copies of like elements' compounds, so a missing competing phase is likelier than usual.", "A partly filled 5f shell has several states in r²SCAN, and a calculation can end in one that is up to 0.1 eV per atom above the lowest, with another gap and another ranking of the magnetic orders.", "The ground state's moments on uranium and plutonium are the spins alone, without the orbital moments that spin–orbit coupling brings. The real moments on uranium and plutonium, and their order, may be quite different, or they may vanish.", "r²SCAN puts the filled 5f levels of plutonium too high and the empty ones too low, so the real gap may be much wider than r²SCAN's, as it was by 1.5 to 2 eV in our tests of three dioxides.", "The ground state's two gaps alone don't show whether spin–orbit coupling has inverted the bands.", "r²SCAN+U can choose the wrong magnetic order, or give one to a crystal that really has none."], "caution": "The crystal's structure or ground state is in some doubt; see the notes after the results.", "values": {"band_gap_eV": 2.33, "gap_type": "indirect", "valence_top_at": "X", "conduction_bottom_at": "L", "least_direct_gap_eV": 2.5, "least_direct_gap_at": "near k = (1, 0.2, 0.2)", "band_gap_with_spin_orbit_eV": null, "sizes_of_the_largest_moments_within_atomic_spheres_μB": {"Pu": 4.32, "U": 0.92}}, "structure": {"cell": {"a": 8.945}, "sites": [["Ra", "8c", 0.25, 0.25, 0.25], ["U", "4a", 0, 0, 0], ["Pu", "4b", 0.5, 0.5, 0.5], ["O", "24e", 0.2415, 0, 0]], "relaxed_in": "r²SCAN+U (U = 1 eV on uranium)", "starting_structure": "a guess, made by putting other elements into another crystal's structure, with its cell estimated from like compounds, by learned potentials and a fit to DFT's volumes"}, "ground_state": {"method": "r²SCAN+U", "program": "dft", "energy_above_hull_meV_per_atom": 0, "band_gap_eV": 0.75, "band_gap_with_spin_orbit_eV": 0.39, "magnetic_order": "ferromagnetic", "kind_of_order_is_decided_in_this_method": false}, "notes_on_the_results": {"notes": ["Both edges belong to the majority spin.", "The remaining notes are on the crystal's structure and ground state.", "The magnetic order is undecided, since the lowest states are too close to rank with confidence.", "The gap depends on the order: in r²SCAN+U and on the same k-points, another state, with opposed spins and no net moment, has a gap that is 0.28 eV wider.", "In its magnetic order, a distortion strains the crystal by up to 0.3% and shifts atoms by up to 0.01 Å, which is averaged out in the structure that is given."]}, "run_times": {"this_property": ["HSE06 single point with band energies, 2 runs (10 atoms, 75 k-points, bands at 5 k-points, spin-polarised): 5.8 to 7.3 min each on 32 vCPUs (Intel Xeon).", "PBEsol+U single point, 2 runs (10 atoms, 16 k-points, spin-polarised): 22 to 30 s each on 4 vCPUs (Intel Xeon).", "PBEsol+U search for the lowest filling of the orbitals (10 atoms, 16 k-points, spin-polarised, light settings): 2.9 min on 4 vCPUs (Intel Xeon).", "Together these used 7.3 vCPU-hours."]}}